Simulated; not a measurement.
{"formula": "Nb6RuPd", "space_group": "I4/mmm", "property": "Bader charges", "method": {"name": "r²SCAN, with Bader's analysis of the density", "program": "our DFT code", "known_error": "In our tests on over 100 crystals, our DFT code's and VASP's mean charges of an element differed by 0.01 e in the median, and by about 0.3 e at most, in perchlorates, where our DFT code's match a calculation with all the electrons."}, "notes": ["Sites are numbered by element in the order of the structure's list, and are given only where an element's atoms differ by 0.05 e or more.", "A Bader charge is not an oxidation state: in a salt it's usually smaller, and in an alloy it also counts how the atoms share the space.", "Our own script averages the atoms' charges, and gives any maximum of the density on a bond between two like atoms of a non-metal or metalloid to those atoms.", "Electrons between the atoms, as in an electride, count as an atom's unless the density has a maximum there."], "structure": {"cell": {"a": 4.608, "c": 12.863}, "sites": [["Nb", "4e", 0, 0, 0.2495], ["Nb", "8g", 0, 0.5, 0.1245], ["Ru", "2a", 0, 0, 0], ["Pd", "2b", 0, 0, 0.5]], "relaxed_in": "r²SCAN", "starting_structure": "a calculated one from the Alexandria database"}, "values": {"mean_charges_e": {"Nb": 0.4, "Ru": -1.26, "Pd": -1.11}, "charges_of_unlike_sites_e": {"Nb1": 0.08, "Nb2": 0.56}, "mean_basin_volumes_Å3": {"Nb": 16.2, "Ru": 20.4, "Pd": 19.0}}, "ground_state": {"method": "r²SCAN", "program": "our DFT code", "energy_above_hull_meV_per_atom": 76, "magnetic_order": "none"}, "run_times": {"this_property": ["Our DFT code, r²SCAN single point with Bader charges (8 atoms, 800 k-points): 31 s on 4 vCPUs (Intel Xeon)."]}}